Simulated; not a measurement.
{"reaction": "CrO2Cl2 → CrOCl2 + O", "what": "Loss of O from dichlorodioxochromium as an atom, in the gas", "about": "Each species is calculated as one uncharged molecule in vacuum, in its lowest form found, whatever its form in a real solid, liquid or vapour. Molecules are chosen to fill series, and some have never been made.", "series": ["Loss of O from MO2Cl2 as an atom, in the gas"], "method": {"program": "The DFT code, in Gaussian basis sets, with all electrons and scalar relativity (X2C).", "structures": "Shapes, conformers and spins were searched with the learned potential OrbMol-v2. The lowest few of each spin were then relaxed in PBE0-D3(BJ), which also gave the harmonic vibrations. That used x2c-TZVPPall on C and H, and the energies' basis on other atoms.", "energies": "Single points on those structures, each with a search for lower electronic states, in x2c-TZVPPall (quadruple zeta from K on) with added diffuse functions, and with no counterpoise correction. Open shells are unrestricted, and so is a singlet where that lowers it. Each species has the spin that is lowest in ωB97M-V, which is the main method. ωB97M(2) is a double hybrid. Its second-order term can fail badly for a partly filled d shell, above all in the first row.", "CCSD(T)": "On restricted Hartree–Fock orbitals, in x2c-TZVPPall, plus MP2's change on going to x2c-QZVPPall with added diffuse functions. Hf to Hg instead have cc-pwCVTZ-PP and cc-pwCVQZ-PP, with core potentials. The valence is correlated, with any shells just under it, and the rest is frozen. It isn't extrapolated to a complete basis.", "thermal_terms": "An ideal gas at 1 bar, of rigid rotors with PBE0-D3(BJ)'s unscaled harmonic vibrations. The entropy of modes under about 100 cm⁻¹ is damped by Grimme's formula. Only one conformer counts, so entropies and free energies of floppy molecules are rough. All the methods share these terms, and the spin–orbit shift.", "charges_and_bond_orders": "Intrinsic charges and spin populations come from the DFT code's own form of intrinsic atomic orbitals, and bond orders are Wiberg–Mayer indices in similar orbitals.", "spin_orbit_coupling": "Only degenerate radicals' first-order lowering is counted, from their PBE0 orbitals, or for a free atom from the DFT code's built-in PBE atom."}, "check_against_measurements": "This reaction counts as unchecked, as the check had too few cases like it. On 30 measured transition metals' bond enthalpies (nearly all to F, Cl or methyl, and none of them to Zr or Hf), ωB97M-V is off by a mean of 18 kJ/mol (4.8%), and passes the marks that were set beforehand.", "check_of_the_search": "Of 139 random reactions that were searched again, with 2.5 times the effort and other random starts, 0 of 263 species and 2 of 32 saddles came out over 4 kJ/mol lower. The largest fall in a barrier was 41 kJ/mol (13%). The reaction enthalpies moved by a mean of 0.1 kJ/mol (0.04%). That leaves out 1 whose repeat hadn't ended.", "doubts": ["Some of these results are doubtful; see the notes after them."], "products_less_reactants": {"enthalpy_at_298_K_kJ_per_mol": {"ωB97M-V": 326.9, "PBE0-D3(BJ)": 344.1, "r²SCAN-D4": 455.2, "ωB97M(2)": 504.9, "CCSD(T)": 393.9}, "agreement": "The 5 values agree on its sign. They span 178 kJ/mol, or 54% of ωB97M-V's.", "its_parts_kJ_per_mol": {"ωB97M-V electronic energy": 334.7, "spin–orbit shift": -0.9, "PBE0-D3(BJ) zero-point energy": -12.4, "heating to 298 K": 5.5}, "PBE0-D3(BJ)_entropy_at_298_K_J_per_mol_K": 163, "ωB97M-V_Gibbs_energy_at_1_bar_kJ_per_mol": {"298 K": 278, "500 K": 245, "700 K": 213}, "D3(BJ)_dispersion's_part_of_PBE0's_value_kJ_per_mol": 4.3}, "the_broken_bond_in_PBE0-D3(BJ)": {"ligand": "O", "distances_Å": {"Cr–O": 1.536}, "bond_order": 1.91, "relaxed_force_constant_N_per_m": 905, "ligand's_intrinsic_charge_e": -0.37, "ligand's_Bader_charge_e": -0.59, "electronic_energy_to_part_the_unrelaxed_fragments_kJ_per_mol": 401, "their_relaxation_afterwards_kJ_per_mol": {"the rest": -49, "the ligand": 0}}, "ceilings_on_the_rate": {"method": "A rough ceiling, as no path was searched: the equilibrium constant, times the rate at which the two products would rejoin if every collision of hard spheres 5 Å across did so, and at most kT/h. A barrier to rejoining, a change of spin or the need to line up makes the real rate lower, perhaps by powers of ten. It's the forward rate alone, in the high-pressure limit, so a small molecule at a reactor's pressure can be far slower, and a surface far faster. The rates aren't checked against measurements, and an error of 10 kJ/mol changes one 8-fold at 300 °C. The methods share their entropies, whose error can be tenfold too, and isn't in the spread.", "200 °C": {"log10_of_the_rate_per_s": {"ωB97M-V": -17.6, "PBE0-D3(BJ)": -19.5, "r²SCAN-D4": -31.7, "ωB97M(2)": -37.2, "CCSD(T)": -25.0}, "spread_across_methods_in_powers_of_ten": 19.7, "in_ωB97M-V": {"set_by": "the products' parting", "ΔH_kJ_per_mol": 328, "log10_of_the_prefactor_of_exp(−ΔH/RT)_per_s": 18.6}}, "300 °C": {"log10_of_the_rate_per_s": {"ωB97M-V": -11.3, "PBE0-D3(BJ)": -12.9, "r²SCAN-D4": -23.0, "ωB97M(2)": -27.5, "CCSD(T)": -17.4}, "spread_across_methods_in_powers_of_ten": 16.2, "in_ωB97M-V": {"set_by": "the products' parting", "ΔH_kJ_per_mol": 328, "log10_of_the_prefactor_of_exp(−ΔH/RT)_per_s": 18.6}}, "400 °C": {"log10_of_the_rate_per_s": {"ωB97M-V": -6.9, "PBE0-D3(BJ)": -8.3, "r²SCAN-D4": -16.9, "ωB97M(2)": -20.7, "CCSD(T)": -12.1}, "spread_across_methods_in_powers_of_ten": 13.8, "in_ωB97M-V": {"set_by": "the products' parting", "ΔH_kJ_per_mol": 328, "log10_of_the_prefactor_of_exp(−ΔH/RT)_per_s": 18.6}}}, "species": [{"species": "CrO2Cl2", "name": "dichlorodioxochromium", "formula": "Cl2CrO2", "spin": "singlet", "starts_relaxed": {"by the learned potential": 16, "by DFT, until clearly higher": 3}, "in_PBE0-D3(BJ)": {"bonds_to_the_centre": [{"ligand": "O", "count": 2, "distances_Å": {"Cr–O": 1.536}, "bond_order": 1.91, "relaxed_force_constant_N_per_m": 905, "ligand's_intrinsic_charge_e": -0.37}, {"ligand": "Cl", "count": 2, "distances_Å": {"Cr–Cl": 2.102}, "bond_order": 0.87, "relaxed_force_constant_N_per_m": 286, "ligand's_intrinsic_charge_e": -0.28}], "angles_degrees": {"Cl–Cr–Cl": [111], "Cl–Cr–O": [109], "O–Cr–O": [109]}, "centre's_charge_e": {"intrinsic": 1.3, "Bader": 2.01}, "dipole_moment_D": 0.69, "highest_filled_level_eV": -9.8, "orbital_gap_eV": 4.83, "zero_point_energy_kJ_per_mol": 27.3, "entropy_at_298_K_J_per_mol_K": 326, "strongest_harmonic_infrared_bands_[cm⁻¹,km/mol]": [[380, 7], [502, 15], [525, 136], [1132, 271]], "atoms_Å": "Cr 0.000 0.000 0.000; O -0.193 -1.102 -1.053; O -1.359 0.654 0.291; Cl 0.749 -0.856 1.768; Cl 1.319 1.454 -0.753"}}, {"species": "CrOCl2", "name": "dichlorooxochromium", "formula": "Cl2CrO", "spin": "triplet", "⟨S²⟩_in_ωB97M-V": 2.076, "spins_tried": ["singlet", "triplet"], "electronic_energies_of_other_low_spins_over_this_one_kJ_per_mol": {"broken-symmetry singlet (a mixture of spins, with ⟨S²⟩ = 0.97 in ωB97M-V)": {"ωB97M-V": 42.5, "PBE0-D3(BJ)": 39.8, "r²SCAN-D4": 25.7, "ωB97M(2)": 34.0}}, "starts_relaxed": {"by the learned potential": 22, "by DFT, until clearly higher": 10}, "in_PBE0-D3(BJ)": {"bonds_to_the_centre": [{"ligand": "O", "count": 1, "distances_Å": {"Cr–O": 1.53}, "bond_order": 2.06, "relaxed_force_constant_N_per_m": 869, "ligand's_intrinsic_charge_e": -0.4}, {"ligand": "Cl", "count": 2, "distances_Å": {"Cr–Cl": 2.134}, "bond_order": 0.79, "relaxed_force_constant_N_per_m": 260, "ligand's_intrinsic_charge_e": -0.44}], "angles_degrees": {"Cl–Cr–Cl": [119], "Cl–Cr–O": [120]}, "centre's_charge_e": {"intrinsic": 1.28, "Bader": 1.74}, "centre's_intrinsic_spin_population": 2.34, "dipole_moment_D": 0.37, "highest_filled_level_eV": -8.72, "orbital_gap_eV": 4.3, "zero_point_energy_kJ_per_mol": 14.9, "entropy_at_298_K_J_per_mol_K": 328, "strongest_harmonic_infrared_bands_[cm⁻¹,km/mol]": [[140, 23], [214, 2], [410, 22], [506, 158], [1105, 171]], "atoms_Å": "Cr 0.000 0.000 0.000; O 0.273 0.862 -1.234; Cl 1.526 -0.308 1.460; Cl -1.911 -0.906 0.281"}}, {"species": "O", "name": "oxygen atom", "formula": "O", "smiles": "[O]", "spin": "triplet", "⟨S²⟩_in_ωB97M-V": 2.004}], "notes_on_the_results": {"doubts": ["ωB97M-V's reaction energy is 67 kJ/mol below CCSD(T)'s 402 (both electronic), so the main value is unsure.", "The reaction energy by ωB97M(2) lies 50 kJ/mol outside the range of ωB97M-V, PBE0-D3(BJ) and r²SCAN-D4. Either side may be wrong, as where one determinant describes a species badly.", "The DFT code warned of CrO2Cl2 in CCSD(T) (failed full ci check), so that method's value is less sure.", "CCSD(T) is unsure for CrOCl2, whose T1 diagnostic is 0.042."]}, "run_times": ["search over shapes, conformers and spins, with the learned potential OrbMol-v2, 2 runs (4 to 5 atoms): 26 to 28 s each on 4 vCPUs (AMD EPYC).", "PBE0-D3(BJ) relaxations and vibrations, in the DFT code, 3 runs (1 to 5 atoms): 5 to 1,707 s each on 4 vCPUs (AMD EPYC, Intel Xeon).", "single points in four functionals, with PBE0's charges and bond orders, in the DFT code, 4 runs (1 to 5 atoms): 4 to 219 s each on 4 vCPUs (AMD EPYC).", "CCSD(T) in a triple-zeta basis, and MP2 in a quadruple-zeta one, in the DFT code, 2 runs (4 to 5 atoms): 102 to 118 s each on 8 vCPUs (AMD EPYC).", "CCSD(T) in a triple-zeta basis, and MP2 in a quadruple-zeta one, in the DFT code (1 atoms): 4 s on 4 vCPUs (AMD EPYC).", "PBE0-D3(BJ) single points of the two unrelaxed fragments, in the DFT code (4 atoms): 8 s on 4 vCPUs (AMD EPYC)."]}